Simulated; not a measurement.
{"material": "amorphous Si₅₄Al₂₆B₂₀ oxynitride with 35% N", "family": "silicate glasses and oxynitrides", "design": {"base": "Si", "second": "B", "second_percent": 20, "third": "Al", "third_percent": 26, "fourth": null, "fourth_percent": 0, "nitrogen": 35}, "nominal_atomic_percent": {"Al": 10.37, "B": 7.98, "N": 21.04, "O": 39.07, "Si": 21.54}, "method": "One cell of this glass, which learned potentials quenched from the melt and DFT then relaxed. One cell's values scatter about the glass's. Springs kept the hot anions from pairing. So fast a quench leaves more disorder than a real glass has, and the composition may really crystallise or unmix. VASP then calculated the cells in r²SCAN+rVV10 at one k-point, without spin. A cell counts as relaxed if no force is over 0.15 eV/Å. A learned potential proposes how the ions follow a strain or a field, and directions in which it slides are pinned. That can leave one cell's modulus a fifth too high. The moduli are Voigt's averages, an upper bound. Neighbours are counted within 1.32 times the cation's usual distance to its three nearest anions, and their means are over the cations. The mean bond length averages each kind of bond's median. The formation energy is from the elements' crystals and molecules, whose runs had their own cutoff and k-meshes, with no correction. The electrons' responses are plain r²SCAN's. The spectrum is of independent electrons on a finer mesh, with the empty bands raised by HSE06's shift. Tauc's line is fitted where α is 30,000 to 200,000 per cm, and no gap is given where it ends well below the cells' lowest transitions. The index is at 633 nm, from ε∞ in a finite field, with that spectrum's dispersion.", "check_against_measurements": {"summary": "Against measurements on dense films and bulk glasses of oxides and oxynitrides, this method's mean error, and its root-mean-square error in a change, were: density 1% low and 5% (45 cases); Young's modulus 18% low and 21% (29 cases); index 1% high and 3% (34 cases); dielectric constant κ 3% low and 37% (76 cases); Tauc gap 13% low and 23% (31 cases, and 1 with no value). Over amorphous materials of all sorts, they were 1% high and 2% for 50 bond lengths, and 1% high and 13% for 53 coordination numbers. No formation energy or thermal conductivity was compared.", "properties": {"density": {"bar": "met", "least_change_taken_as_resolved": "12%"}, "Young's modulus": {"bar": "missed, with an error in a change of 21% (23% among films), against a bar of 11% and 64% for predicting no change", "least_change_taken_as_resolved": "26%"}, "refractive index": {"bar": "missed, with an error in a change of 4.1% among films, against a bar of 3.5% and 19% for predicting no change", "least_change_taken_as_resolved": "7%"}, "dielectric constant κ": {"bar": "missed, with an error in a change of 37% (45% among films), against a bar of 15% and 90% for predicting no change", "least_change_taken_as_resolved": "45%"}, "Tauc gap": {"bar": "missed, with an error in a change of 23%, against a bar of 9% and 39% for predicting no change", "least_change_taken_as_resolved": "26%"}, "mean bond length": {"bar": "missed, with an error in a change of 2.7% among films, against a bar of 2% and 22% for predicting no change", "least_change_taken_as_resolved": "4%"}, "mean coordination number": {"bar": "missed, with an error in a change of 13% (15% among films), against a bar of 10% and 69% for predicting no change", "least_change_taken_as_resolved": "17%"}}}, "caution": "Some of these results are doubtful; see the notes after them.", "atoms_in_the_cell": {"Al": 10, "B": 8, "N": 22, "O": 40, "Si": 23}, "density_g_per_cm3": 2.722, "youngs_modulus_gpa": 136.743, "mean_coordination": 3.854, "mean_bond_length_angstrom": 1.679, "formation_energy_ev_per_atom": -2.199, "static_dielectric_constant": 6.619, "refractive_index": 1.733, "tauc_gap_ev": 4.51, "bulk_modulus_gpa": 89.974, "shear_modulus_gpa": 54.842, "electronic_dielectric_constant": 2.946, "hse06_gap_between_levels_at_gamma_ev": 4.627, "failures": [], "structure_from_the_learned_potential": {"cubic_cell_side_angstrom": 10.619, "positions_angstrom": {"Al": [[6.499, 4.184, 4.224], [4.498, 1.446, 1.641], [9.287, 8.507, 5.853], [4.158, 7.063, 2.303], [8.144, 3.581, 2.179], [8.93, 2.845, 8.415], [5.931, 8.587, 6.074], [3.338, 5.495, 10.082], [4.804, 4.441, 1.373], [7.047, 0.571, 5.11]], "B": [[5.244, 9.189, 8.692], [3.822, 9.381, 4.044], [5.603, 0.344, 6.908], [5.663, 8.088, 0.362], [7.623, 4.938, 6.903], [2.059, 8.286, 9.773], [7.489, 6.743, 4.844], [1.283, 7.529, 5.711]], "N": [[5.413, 8.085, 7.737], [1.06, 2.086, 1.095], [5.318, 8.894, 10.057], [9.88, 4.166, 2.163], [4.982, 10.612, 8.171], [9.667, 9.645, 7.252], [5.387, 1.422, 0.034], [2.614, 2.312, 5.121], [2.268, 7.408, 6.629], [3.893, 5.492, 8.184], [0.836, 5.413, 8.036], [0.978, 9.679, 2.281], [5.829, 7.226, 1.396], [3.524, 8.646, 2.828], [9.51, 8.947, 4.091], [0.496, 1.597, 3.453], [5.449, 1.257, 5.794], [6.514, 4.666, 2.411], [2.079, 4.126, 10.065], [6.338, 5.084, 7.673], [3.149, 0.05, 4.372], [7.454, 7.205, 3.516]], "O": [[2.932, 1.538, 9.699], [7.668, 0.148, 10.35], [5.023, 3.986, 5.072], [0.009, 3.524, 5.353], [4.777, 2.684, 8.269], [3.193, 0.344, 1.491], [7.607, 7.742, 5.829], [8.412, 6.104, 1.196], [7.164, 10.131, 3.763], [3.633, 5.822, 1.142], [1.613, 4.063, 3.281], [4.89, 6.463, 5.867], [8.702, 5.663, 7.346], [9.8, 7.458, 8.626], [1.324, 8.021, 4.449], [4.856, 8.992, 4.826], [9.813, 9.471, 10.165], [7.579, 2.356, 1.189], [8.224, 8.933, 1.625], [7.441, 2.43, 9.137], [2.564, 4.942, 5.493], [4.218, 5.829, 3.508], [10.051, 1.708, 7.753], [10.442, 7.111, 6.086], [1.298, 9.025, 8.922], [6.757, 10.134, 6.548], [4.968, 1.83, 3.297], [2.511, 8.623, 0.364], [5.072, 4.534, 10.185], [9.863, 3.805, 9.466], [8.018, 3.14, 4.094], [9.511, 0.545, 1.534], [0.757, 0.366, 5.798], [7.38, 5.418, 5.278], [0.194, 5.844, 0.125], [8.222, 3.513, 6.697], [10.598, 7.01, 2.432], [8.836, 1.256, 5.566], [2.463, 6.999, 9.381], [3.654, 3.031, 1.294]], "Si": [[1.701, 3.703, 4.871], [0.591, 3.095, 2.451], [10.048, 0.552, 6.673], [0.557, 4.694, 9.612], [8.043, 8.888, 3.241], [2.385, 2.64, 0.169], [4.098, 5.319, 5.002], [10.124, 6.323, 7.542], [4.144, 1.484, 4.702], [2.607, 9.508, 1.726], [9.999, 5.791, 1.515], [2.319, 6.291, 7.801], [5.154, 4.201, 8.558], [7.067, 6.321, 2.076], [0.429, 0.676, 2.005], [4.492, 1.335, 9.214], [0.277, 8.403, 3.258], [1.688, 0.945, 4.604], [10.292, 8.988, 8.716], [5.206, 6.442, 7.483], [8.784, 10.067, 0.605], [9.094, 2.934, 5.37], [7.033, 1.636, 10.484]]}}, "structure_relaxed_by_dft": {"cubic_cell_side_angstrom": 10.596, "positions_angstrom": {"Al": [[6.469, 4.144, 4.207], [4.494, 1.445, 1.643], [9.262, 8.481, 5.841], [4.138, 7.047, 2.286], [8.13, 3.575, 2.158], [8.891, 2.849, 8.388], [5.922, 8.556, 6.079], [3.324, 5.465, 10.058], [4.796, 4.424, 1.364], [7.03, 0.567, 5.088]], "B": [[5.234, 9.175, 8.686], [3.823, 9.37, 4.051], [5.594, 0.354, 6.894], [5.646, 8.077, 0.352], [7.605, 4.921, 6.875], [2.063, 8.265, 9.758], [7.461, 6.715, 4.824], [1.308, 7.532, 5.7]], "N": [[5.422, 8.06, 7.755], [1.045, 2.077, 1.103], [5.276, 8.928, 10.067], [9.864, 4.165, 2.168], [4.963, 10.589, 8.146], [9.643, 9.618, 7.243], [5.364, 1.42, 0.027], [2.61, 2.324, 5.123], [2.279, 7.413, 6.626], [3.881, 5.46, 8.156], [0.841, 5.384, 8.004], [0.979, 9.661, 2.278], [5.807, 7.193, 1.369], [3.535, 8.64, 2.827], [9.48, 8.929, 4.079], [0.494, 1.596, 3.464], [5.452, 1.278, 5.795], [6.495, 4.649, 2.395], [2.068, 4.095, 10.029], [6.331, 5.056, 7.657], [3.158, 0.066, 4.379], [7.428, 7.183, 3.499]], "O": [[2.901, 1.5, 9.678], [7.663, 0.158, 10.294], [4.993, 3.975, 5.063], [0.017, 3.528, 5.345], [4.725, 2.668, 8.241], [3.186, 0.353, 1.493], [7.582, 7.72, 5.809], [8.396, 6.083, 1.18], [7.136, 10.121, 3.728], [3.608, 5.796, 1.141], [1.628, 4.062, 3.276], [4.908, 6.461, 5.871], [8.68, 5.66, 7.304], [9.8, 7.427, 8.613], [1.336, 8.018, 4.436], [4.851, 8.974, 4.838], [9.806, 9.442, 10.151], [7.557, 2.342, 1.183], [8.184, 8.902, 1.601], [7.391, 2.45, 9.101], [2.559, 4.962, 5.495], [4.211, 5.845, 3.515], [10.022, 1.707, 7.754], [10.428, 7.099, 6.063], [1.312, 9.017, 8.908], [6.748, 10.108, 6.532], [4.975, 1.853, 3.294], [2.518, 8.597, 0.372], [5.06, 4.519, 10.159], [9.814, 3.817, 9.443], [8.01, 3.125, 4.074], [9.479, 0.53, 1.541], [0.772, 0.369, 5.812], [7.357, 5.387, 5.255], [0.216, 5.829, 0.129], [8.215, 3.495, 6.676], [10.58, 6.995, 2.43], [8.825, 1.242, 5.555], [2.463, 6.977, 9.36], [3.64, 3.017, 1.286]], "Si": [[1.7, 3.717, 4.874], [0.593, 3.093, 2.459], [10.031, 0.547, 6.675], [0.553, 4.677, 9.586], [8.013, 8.867, 3.223], [2.365, 2.615, 0.166], [4.093, 5.328, 5.004], [10.109, 6.3, 7.513], [4.146, 1.514, 4.708], [2.608, 9.493, 1.728], [9.985, 5.778, 1.512], [2.316, 6.273, 7.775], [5.147, 4.174, 8.534], [7.046, 6.303, 2.056], [0.418, 0.674, 2.015], [4.461, 1.318, 9.189], [0.274, 8.392, 3.253], [1.694, 0.952, 4.612], [10.28, 8.962, 8.7], [5.207, 6.424, 7.492], [8.758, 10.041, 0.593], [9.086, 2.918, 5.348], [7.007, 1.636, 10.448]]}}, "notes_on_the_results": {"known_limit": "Over the 6 cells of amorphous Si₅₄Al₂₆B₂₀ oxynitride with 35% N, 6 of the 48 B atoms have only two neighbours. The learned potential's fast quench often leaves such atoms, so boron's coordination here, and the properties that depend on it, needn't be a real glass's."}, "run_times": ["melt and quench on the learned potential PET-MAD-S 1.6 (with VASP's single points, to correct its pressure), 6 runs (98 to 103 atoms): 5,494 to 7,558 s each on 4 vCPUs (AMD EPYC).", "r²SCAN+rVV10 relaxation in VASP, 6 runs (98 to 103 atoms): 246 to 558 s each on 16 vCPUs (AMD EPYC, Intel Xeon).", "r²SCAN response to a field in VASP, 4 runs (98 to 103 atoms): 409 to 1,310 s each on 16 vCPUs (AMD EPYC, Intel Xeon).", "r²SCAN+rVV10 force constants in VASP, 4 runs (98 to 103 atoms): 427 to 755 s each on 16 vCPUs (AMD EPYC, Intel Xeon).", "r²SCAN+rVV10 elastic constants in VASP, 6 runs (98 to 103 atoms): 634 to 957 s each on 16 vCPUs (AMD EPYC).", "HSE06 levels in VASP, 4 runs (98 to 103 atoms): 94 to 135 s each on 16 vCPUs (AMD EPYC, Intel Xeon).", "r²SCAN optical spectrum in VASP, 4 runs (98 to 103 atoms): 337 to 621 s each on 16 vCPUs (AMD EPYC)."]}